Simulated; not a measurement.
{"formula": "Y6SiAs2Te3", "space_group": "C2/m", "property": "plasma frequency and Fermi velocity", "method": {"name": "r²SCAN+rVV10", "program": "The DFT code and BoltzTraP2 26.3.1", "known_error": "In our tests on 28 metals, its plasma frequencies missed the measured ones by 13% in the median and were mostly too high, most of all in the magnets Fe and FeSn, at 1.7 and 2.6 times the measured."}, "notes": ["BoltzTraP2 interpolated the bands from 481 irreducible k-points. The sums over the Fermi surface are at 300 K, without spin–orbit coupling. The plasma frequency is Drude's, unscreened. All electrons are taken to have one mean free path λ, which isn't calculated. Correlations that make electrons heavier are left out."], "structure": {"cell": {"a": 18.566, "b": 4.194, "c": 8.546, "beta": 104.73}, "sites": [["Y", "4i", 0.1576, 0, 0.0976], ["Y", "4i", 0.1731, 0, 0.5666], ["Y", "4i", 0.4947, 0, 0.7705], ["Si", "2a", 0, 0, 0], ["As", "4i", 0.3329, 0, 0.6656], ["Te", "2c", 0, 0, 0.5], ["Te", "4i", 0.3317, 0, 0.1671]], "relaxed_in": "r²SCAN+rVV10", "starting_structure": "a calculated one from the Alexandria database"}, "values": {"plasma_frequency_eV": 3.71, "rms_fermi_velocity_1e5_m_per_s": 6.64, "resistivity_times_mean_free_path_1e-16_ohm_m2": 24.8, "lowest_plasma_frequency_eV": 3.04, "highest_plasma_frequency_eV": 4.07, "resistivity_times_mean_free_path_along_best_axis_1e-16_ohm_m2": 20.8, "resistivity_times_mean_free_path_along_worst_axis_1e-16_ohm_m2": 34.5}, "ground_state": {"method": "r²SCAN+rVV10", "program": "dft", "energy_above_hull_meV_per_atom": 3, "magnetic_order": "none"}, "notes_on_the_results": {"notes": ["The plasma frequency is 4.07 eV along b, 3.92 at 18° from [101] and 3.04 at 23° from [10−1], with a root mean square of 3.71. On their own k-mesh, these sums have 0.32 states per eV and atom at the Fermi level.", "The resistivity times λ is 20.8 × 10⁻¹⁶ Ω m² along b, 22.9 at 22° from [101] and 34.5 at 19° from [10−1], with a harmonic mean of 24.8."]}, "run_times": {"this_property": ["r²SCAN+rVV10 single point with band energies, 5 runs (12 atoms, 160 k-points): from 12 s (bands at 80 k-points) to 34 s (bands at 320 k-points) on 16 vCPUs (AMD EPYC), summing to 1.7 min.", "BoltzTraP2, band interpolation and Boltzmann transport, 3 runs (12 atoms, 3 bands): from 3 s (481 irreducible k-points) to 4 s (205 irreducible k-points) on 4 vCPUs (AMD EPYC), summing to 11 s.", "Together these used 28 vCPU-minutes."]}}